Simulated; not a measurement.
{"formula": "La3BiO7", "space_group": "Cmcm", "property": "band gap under pressure", "method": {"name": "r²SCAN, from cells of slightly less and more volume with the shape and atoms relaxed, at 0 K", "program": "dft", "known_error": "In our tests of r²SCAN on nine mostly stiff crystals without moments, the gap's dE/d ln V was on average 1.0 eV from the measured one and its dE/dP 7 meV per GPa, though a soft crystal's error per GPa can be many times that."}, "notes": ["The slopes leave out spin–orbit coupling, which can change them.", "The remaining notes are on the crystal's structure and ground state.", "The gap in r²SCAN is typically 20 to 30% too narrow, by our tests."], "values": {"gap_slope_with_pressure_meV_per_GPa": 23.7, "gap_slope_with_log_volume_eV": -3.2, "least_direct_gap_slope_with_log_volume_eV": -3.44, "hydrostatic_bulk_modulus_GPa": 135}, "structure": {"cell": {"a": 7.856, "b": 11.203, "c": 7.996}, "sites": [["La", "4a", 0, 0, 0], ["La", "8g", 0.2358, 0.2642, 0.25], ["Bi", "4b", 0, 0.5, 0], ["O", "4c", 0, 0.1349, 0.25], ["O", "4c", 0, 0.4314, 0.25], ["O", "4c", 0, 0.8718, 0.25], ["O", "16h", 0.198, 0.3763, 0.5275]], "relaxed_in": "r²SCAN", "starting_structure": "a calculated one from the Alexandria database"}, "ground_state": {"method": "r²SCAN", "program": "dft", "energy_above_hull_meV_per_atom": 0, "band_gap_eV": 1.83, "band_gap_with_spin_orbit_eV": 1.86, "magnetic_order": "none"}, "notes_on_the_results": {"notes": ["With 2% less and more volume (steps of 0.02 in ln V), and the shape and atoms relaxed, the pressure changes by +2.82 and −2.58 GPa, which is a bulk modulus of 135 GPa. Each 1% of volume changes a by 0.42%, b by 0.30% and c by 0.27%.", "The r²SCAN gap changes by +64 meV when squeezed and by −64 meV when stretched, so dE/d ln V is −3.20 eV and dE/dP is 23.7 meV per GPa.", "The least direct gap changes by +69 meV when squeezed and by −69 meV when stretched, so its dE/d ln V is −3.44 eV and its dE/dP is 25.5 meV per GPa."]}, "run_times": {"this_property": ["r²SCAN relaxation in a fixed cell, 6 runs (22 atoms, 128 k-points): from 17 s (2 steps) to 32 s (5 steps) on 16 vCPUs (AMD EPYC), summing to 2.2 min.", "r²SCAN single point with band energies, 3 runs (22 atoms, 36 k-points, bands at 37 k-points): 9 to 14 s each on 16 vCPUs (AMD EPYC), summing to 33 s.", "Together these used 44 vCPU-minutes."]}}